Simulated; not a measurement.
{"formula": "Sc2Ir5InB2", "space_group": "P4/mbm", "property": "Mössbauer parameters", "of": {"nucleus": "193Ir"}, "method": {"name": "r²SCAN", "program": "dft", "known_error": "These runs use's own PAW data, which differ from the ground state's."}, "notes": ["Spin–orbit coupling is left out, which can move the gradients at and beside Ir and In. In our tests it moved some heavy elements' by next to nothing, and Bi's in Bi₂Se₃ by over half."], "structure": {"cell": {"a": 9.522, "c": 3.098}, "sites": [["Sc", "4g", 0.1766, 0.6766, 0], ["Ir", "2c", 0, 0.5, 0.5], ["Ir", "8j", 0.0709, 0.2244, 0.5], ["In", "2a", 0, 0, 0], ["B", "4g", 0.3778, 0.8778, 0]], "relaxed_in": "r²SCAN", "starting_structure": "a calculated one from the Alexandria database"}, "values": {"sites": {"Ir1": {"isomer_shift_mm_per_s": 0.19, "quadrupole_splitting_mm_per_s": 3.42, "Vzz_1e21_V_per_m2": 21.6, "asymmetry": 0.4, "Vzz_axis": "along c"}, "Ir2": {"isomer_shift_mm_per_s": -0.41, "quadrupole_splitting_mm_per_s": 1.6, "Vzz_1e21_V_per_m2": 9.59, "asymmetry": 0.72, "Vzz_axis": "along c"}}, "mean_isomer_shift_mm_per_s": -0.29}, "ground_state": {"method": "r²SCAN", "program": "dft", "energy_above_hull_meV_per_atom": 0, "magnetic_order": "none"}, "notes_on_the_results": {"notes": ["The parameters are for atoms at rest. Velocities are for the γ ray of 73 keV. The splitting has the sign of eQVzz, for the ground level's tabulated quadrupole moment Q of +751 mb (Stone, IAEA, INDC(NDS)-0833, 2021). A site's number counts its element's sites in the structure's order.", "By Löwdin's projections in the DFT code, Ir1's d orbitals hold 7.88 electrons, and dxy + dx²−y² − (dxz + dyz)/2 − dz² is +0.06, with z along the axis of Vzz; Ir2's d orbitals hold 8.02 electrons, and dxy + dx²−y² − (dxz + dyz)/2 − dz² is +0.04, with z along the axis of Vzz. These counts move charge from anions to cations, so they compare only between sites with like neighbours, and to about 0.03 electron. A positive imbalance makes Vzz more positive, but uneven p orbitals, which aren't counted, often outweigh it.", "The isomer shift is against Ir metal, from the density at the nucleus by a straight line that is fitted to the measured shifts of 7 sites. So few sites make the known error itself unsure, and five of them are complex ions, which we calculated in salts of our own choice."]}, "run_times": {"this_property": ["r²SCAN single point with electric field gradients (20 atoms, 650 k-points): 52 s on 4 vCPUs (Intel Xeon).", "r²SCAN single point with electric field gradients on a coarser k-mesh as a check (20 atoms, 324 k-points): 54 s on 4 vCPUs (Intel Xeon).", "r²SCAN single point (20 atoms, 324 k-points): 20 s on 16 vCPUs (Intel Xeon).", "Together these used 12 vCPU-minutes."]}}